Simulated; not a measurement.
{"formula": "Ti5CN4", "space_group": "R-3m", "property": "shifts of the vibrations at Γ with pressure", "method": {"name": "harmonic modes at Γ, from force constants by perturbation theory in r²SCAN, in cells with 2% less and more volume, with the shape and atoms relaxed", "program": "The DFT code, with our own scripts for the modes and their slopes", "known_error": "In our only test on a metal, Sb, the slope was nearly twice the measured one, while in 14 insulators without moments, half of 62 measured slopes, all under 10 cm⁻¹ per GPa, were met within 0.4."}, "notes": ["A Grüneisen parameter is −d ln ν/d ln V, and a slope is that times the frequency over the bulk modulus, both at zero pressure and 0 K.", "In our tests, two codes' Grüneisen parameters differed by up to 0.15 for lines above 170 cm⁻¹, and mostly by up to 0.4 for those from 90 to 150, and none under 90 was compared. For a line near 90 cm⁻¹ that pressure softens fast, they were −5.9 and −4.4.", "In our tests on 20 non-magnetic metals in r²SCAN, 1.5 times the k-points along each axis changed the highest line's Grüneisen parameter by 3% or less in 18, and by 10 and 14% in the other two.", "The k-points can move a metal's low modes far: in our tests a denser mesh raised one by half in one metal, and made a large imaginary one real in another."], "caution": "Some of these results are doubtful; see the notes after them.", "structure": {"cell": {"a": 3.007, "c": 36.798}, "sites": [["Ti", "3a", 0, 0, 0], ["Ti", "6c", 0, 0, 0.1998], ["Ti", "6c", 0, 0, 0.3994], ["C", "3b", 0, 0, 0.5], ["N", "6c", 0, 0, 0.0988], ["N", "6c", 0, 0, 0.3001]], "relaxed_in": "r²SCAN", "starting_structure": "a calculated one from the Materials Project"}, "values": {"highest_mode_slope_cm-1_per_GPa": 3.0, "highest_mode_gruneisen_parameter": 1.3, "least_gruneisen_parameter_of_modes_from_50_cm-1": 1.28, "modes": [{"frequency_cm-1": 146, "symmetry": "Eu", "allowed_in": "infrared", "gruneisen_parameter": 2.3, "slope_cm-1_per_GPa": 1.1, "kinetic_energy_and_motion": "Ti 88%"}, {"frequency_cm-1": 153, "symmetry": "Eg", "allowed_in": "Raman", "gruneisen_parameter": 2.2, "slope_cm-1_per_GPa": 1.1, "kinetic_energy_and_motion": "Ti 87%"}, {"frequency_cm-1": 188, "symmetry": "Eu", "allowed_in": "infrared", "gruneisen_parameter": 3.13, "slope_cm-1_per_GPa": 2.0, "kinetic_energy_and_motion": "Ti 99%"}, {"frequency_cm-1": 215, "symmetry": "Eg", "allowed_in": "Raman", "gruneisen_parameter": 2.38, "slope_cm-1_per_GPa": 1.8, "kinetic_energy_and_motion": "Ti 99%"}, {"frequency_cm-1": 242, "symmetry": "A2u", "allowed_in": "infrared", "gruneisen_parameter": 1.39, "slope_cm-1_per_GPa": 1.2, "kinetic_energy_and_motion": "Ti 90%"}, {"frequency_cm-1": 250, "symmetry": "A1g", "allowed_in": "Raman", "gruneisen_parameter": 1.28, "slope_cm-1_per_GPa": 1.1, "kinetic_energy_and_motion": "Ti 88%"}, {"frequency_cm-1": 298, "symmetry": "A2u", "allowed_in": "infrared", "gruneisen_parameter": 1.72, "slope_cm-1_per_GPa": 1.8, "kinetic_energy_and_motion": "Ti 100%"}, {"frequency_cm-1": 376, "symmetry": "A1g", "allowed_in": "Raman", "gruneisen_parameter": 1.43, "slope_cm-1_per_GPa": 1.9, "kinetic_energy_and_motion": "Ti 100%"}, {"frequency_cm-1": 499, "symmetry": "Eg", "allowed_in": "Raman", "gruneisen_parameter": 2.12, "slope_cm-1_per_GPa": 3.6, "kinetic_energy_and_motion": "N 89%; stretches Ti–N"}, {"frequency_cm-1": 502, "symmetry": "Eu", "allowed_in": "infrared", "gruneisen_parameter": 2.13, "slope_cm-1_per_GPa": 3.7, "kinetic_energy_and_motion": "N 86%; stretches Ti–N"}, {"frequency_cm-1": 522, "symmetry": "A2u", "allowed_in": "infrared", "gruneisen_parameter": 2.07, "slope_cm-1_per_GPa": 3.7, "kinetic_energy_and_motion": "N 74%, Ti 22%; stretches Ti–N"}, {"frequency_cm-1": 533, "symmetry": "Eg", "allowed_in": "Raman", "gruneisen_parameter": 1.8, "slope_cm-1_per_GPa": 3.3, "kinetic_energy_and_motion": "N 97%; stretches Ti–N"}, {"frequency_cm-1": 535, "symmetry": "Eu", "allowed_in": "infrared", "gruneisen_parameter": 1.94, "slope_cm-1_per_GPa": 3.6, "kinetic_energy_and_motion": "N 87%; stretches Ti–N"}, {"frequency_cm-1": 548, "symmetry": "A1g", "allowed_in": "Raman", "gruneisen_parameter": 1.87, "slope_cm-1_per_GPa": 3.6, "kinetic_energy_and_motion": "N 88%; stretches Ti–N"}, {"frequency_cm-1": 559, "symmetry": "A2u", "allowed_in": "infrared", "gruneisen_parameter": 1.73, "slope_cm-1_per_GPa": 3.4, "kinetic_energy_and_motion": "N 83%; stretches Ti–N"}, {"frequency_cm-1": 588, "symmetry": "A1g", "allowed_in": "Raman", "gruneisen_parameter": 1.45, "slope_cm-1_per_GPa": 3.0, "kinetic_energy_and_motion": "N 100%; stretches Ti–N"}, {"frequency_cm-1": 622, "symmetry": "Eu", "allowed_in": "infrared", "gruneisen_parameter": 1.39, "slope_cm-1_per_GPa": 3.0, "kinetic_energy_and_motion": "C 91%; stretches Ti–C"}, {"frequency_cm-1": 676, "symmetry": "A2u", "allowed_in": "infrared", "gruneisen_parameter": 1.3, "slope_cm-1_per_GPa": 3.0, "kinetic_energy_and_motion": "C 80%, N 17%; stretches Ti–C"}], "bulk_modulus_GPa": 289, "percent_change_of_axes_for_1_percent_of_volume": {"a": 0.33, "c": 0.34}}, "ground_state": {"method": "r²SCAN", "program": "dft", "energy_above_hull_meV_per_atom": 11, "magnetic_order": "none"}, "notes_on_the_results": {"notes": ["If it's really a metal, free electrons largely hide the infrared lines.", "A separate calculation of its harmonic spectrum, by frozen waves, found no imaginary mode at its own wavevectors."]}, "run_times": {"this_property": ["r²SCAN relaxation in a fixed cell, 5 runs (10 atoms, 1,024 k-points): from 8 s (1 step) to 19 s (4 steps) on 16 vCPUs (Intel Xeon), summing to 72 s.", "r²SCAN DFPT Γ-point phonons with their ground state, 3 runs (10 atoms, 1,024 k-points): 12 to 26 min each on 16 vCPUs, summing to 63 min.", "Together these used 17 vCPU-hours."]}}